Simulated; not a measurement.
{"formula": "SrY5Zn6", "space_group": "Cmmm", "property": "optical response and colour of a metal", "method": {"name": "r²SCAN", "program": "dft", "known_error": "In our tests on 21 metals, its reflectance near 633 nm missed the measured one by 4 percentage points in the median, but by 19 to 28 in copper, TiN and AuAl₂, and in an earlier test by 38 in VN."}, "notes": ["The spectrum is that of independent particles, without local fields or spin–orbit coupling. The free electrons' damping isn't calculated, but taken as 0.1 eV. The transitions between bands are smeared by 0.1 eV, and their lifetimes, which would smooth peaks and dips, are left out.", "A reflectance is a flat surface's at normal incidence, and the colour is that of its mirror reflection in daylight. They and ε are means over polarisations. The film is free-standing and has that mean ε, and the sunlight is AM1.5G. The sphere is far smaller than the wavelength, and a value for a range is a mean over photon energy.", "The lowest plasmon is taken as the first energy at which ε₁ rises through zero with an ε₂ under 2, or under 5 if that zero is sharp. The strongest peak of energy loss can lie far higher. Over 8 eV ε₁ often grazes zero, so the plasmon can be many eV wide, and another zero could have counted. Its energy hasn't been tested against measurement."], "structure": {"cell": {"a": 5.102, "b": 15.366, "c": 7.195}, "sites": [["Sr", "2a", 0, 0, 0], ["Y", "2d", 0, 0, 0.5], ["Y", "4i", 0, 0.3329, 0], ["Y", "4j", 0, 0.3362, 0.5], ["Zn", "4l", 0, 0.5, 0.2705], ["Zn", "8n", 0, 0.1734, 0.2607]], "relaxed_in": "r²SCAN", "starting_structure": "a guess, made by putting other elements into a known structure and scaling its cell"}, "values": {"unscreened_plasma_energy_of_free_electrons_eV": 3.57, "least_unscreened_plasma_energy_over_polarisations_eV": 3.04, "polarisation_of_plasmon_and_onset": "along b", "lowest_plasmon_eV": 12.44, "interband_onset_eV": null, "reflectance_percent": {"450 nm": 49, "550 nm": 49, "633 nm": 51, "650 nm": 51}, "permittivity_at_633_nm": {"ε1": 0.92, "ε2": 18}, "interband_ε2": {"0.5 eV": 43, "0.75 eV": 23, "1 eV": 16, "1.25 eV": 16, "1.5 eV": 16, "2 eV": 17, "3 eV": 13, "5 eV": 4.6}, "colour_CIELAB": {"L*": 76, "a*": 1, "b*": 0, "C*": 1}, "sunlight_absorbed_by_an_opaque_piece_percent": 46, "daylight_through_a_10_nm_film_percent": 28, "width_of_hyperbolic_range_eV": 0.0, "absorption_of_a_small_sphere_in_water_um2_per_um3": {"400 to 700 nm": 17, "700 to 1350 nm": 7.8}, "mean_interband_ε2_from_800_to_2500_nm": 21}, "ground_state": {"method": "r²SCAN", "program": "dft", "energy_above_hull_meV_per_atom": 44, "magnetic_order": "none"}, "notes_on_the_results": {"notes": ["The free electrons' plasma energy is 3.57 eV (3.7 along a, 3.9 along b and 3.0 along c). The plasmon is given for light polarised along b, where the crystal conducts best. That polarisation's ε₁ first rises through zero at 1.15 eV, but with an ε₂ of 15 that is too damped to count as a plasmon. The lowest zero that is sharp, or has little loss, is the plasmon at 12.44 eV.", "Up to 8 eV, the mean ε₂ of the transitions between bands has a local peak of 4.8 at 6.2 eV. For light polarised along b, the ε₂ of the transitions between bands is already over 1 at 0.3 eV, the lowest energy that is looked at, so no onset is given. A clear window, in which it stays under 1 just above the plasmon, is looked for only where the plasmon lies under 5 eV.", "The absorption of a small sphere of it in water has no strong, clear peak between 0.5 and 5 eV, but rises to 112 μm² per μm³ by 5 eV. The sphere's plasmon needs ε₁ near −3.5 and a small ε₂.", "From 1.98 eV to 2.62 eV, ε₁ is negative for one polarisation and positive for another, and that is the widest of several such stretches. But to count as hyperbolic it has to be larger in size than ε₂ in both, and no such range is 0.05 eV wide. Within that stretch it comes nearest at 2.12 eV, where ε is 1.0 + 17i along a, 0.24 + 16i along b and −0.43 + 16i along c."]}, "run_times": {"this_property": ["r²SCAN single point with independent-particle optics (12 atoms, 192 k-points, 96-point k-mesh for the optics, 179 bands, k·p interpolation between the k-points): 2.0 min on 4 vCPUs (AMD EPYC)."]}}